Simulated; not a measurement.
{"material": "amorphous Ge₄₃Se₄₀S₁₇", "nominal_atomic_percent": {"Ge": 43.0, "S": 17.0, "Se": 40.0}, "how_its_cells_were_made": "A learned potential (a NEP) cooled 6 melts of about 100 atoms (starting temperature 1200 K) at 0.7 K/ps, under 0.3 GPa, and another, PET-MAD, annealed them. VASP, in r²SCAN+rVV10 without spin, then relaxed each glass's atoms and volume at 0 K. The melts were cooled under a load, which was chosen to bring six trial glasses near their measured densities. So fast a quench leaves more disorder than a real glass has, and the composition may really crystallise or unmix.", "cell": "Number 6 of 6. One cell's values scatter about the glass's.", "atoms_in_the_cell": {"Ge": 43, "S": 17, "Se": 40}, "structure": {"method": "A learned potential's quench, last relaxed in r²SCAN+rVV10 by our DFT code.", "cubic_cell_side_angstrom": 13.88, "positions_angstrom": {"Ge": [[0.9, 8.65, 10.01], [1.48, 13.06, 1.44], [6.1, 9.2, 6.54], [9.65, 8.98, 2.43], [10.28, 6.25, 0.03], [8.96, 1.3, 13.02], [10.69, 5.58, 6.22], [13.42, 13.37, 3.14], [0.49, 12.26, 9.78], [8.77, 1.52, 8.93], [12.87, 3.79, 12.31], [12.21, 2.37, 0.52], [11.71, 0.24, 10.56], [2.61, 1.44, 10.9], [7.11, 4.82, 12.44], [7.18, 5.2, 5.1], [8.83, 9.36, 8.7], [0.35, 4.74, 8.98], [5.44, 13.47, 13.04], [3.58, 0.05, 7.88], [1.86, 8.16, 3.54], [8.64, 12.18, 11.43], [3.11, 2.33, 0.57], [1.01, 5.51, 5.66], [11.54, 7.53, 10.48], [3.98, 11.37, 9.66], [7.65, 7.67, 5.23], [7.43, 13.17, 5.31], [1.75, 10.92, 12.82], [13.17, 13.55, 7.0], [12.11, 3.53, 8.52], [11.26, 1.69, 5.06], [3.98, 9.43, 11.41], [7.59, 5.8, 1.71], [6.35, 2.3, 2.07], [10.08, 7.89, 5.73], [0.99, 5.06, 1.95], [3.87, 11.82, 0.34], [10.58, 12.28, 3.87], [4.1, 10.31, 3.57], [6.1, 7.06, 9.39], [7.48, 8.29, 12.93], [5.75, 1.94, 6.05]], "S": [[9.68, 13.27, 9.48], [7.14, 1.59, 4.29], [10.35, 4.9, 8.32], [4.06, 1.87, 9.22], [7.58, 7.99, 2.92], [7.25, 10.66, 7.83], [0.95, 7.74, 5.56], [8.83, 6.45, 11.97], [5.07, 11.83, 2.32], [11.66, 1.55, 7.57], [3.71, 1.21, 5.79], [6.01, 4.88, 3.23], [6.18, 8.72, 10.86], [1.09, 0.24, 8.39], [8.16, 7.21, 8.42], [9.36, 9.98, 10.73], [2.51, 12.65, 11.1]], "Se": [[4.07, 1.51, 2.52], [4.57, 7.78, 7.71], [4.23, 7.93, 3.42], [11.23, 2.89, 10.69], [6.73, 0.3, 7.53], [2.22, 4.51, 3.93], [4.64, 1.96, 12.62], [5.99, 4.17, 6.87], [0.69, 7.41, 1.66], [11.16, 0.21, 2.45], [10.84, 13.71, 12.82], [6.05, 12.6, 10.91], [2.16, 4.54, 7.51], [7.42, 13.85, 0.53], [10.8, 9.46, 7.35], [2.73, 4.67, 0.35], [5.84, 6.56, 0.09], [12.97, 9.48, 11.25], [13.76, 11.81, 0.08], [13.45, 7.03, 8.7], [4.74, 9.63, 13.69], [13.8, 1.05, 5.0], [7.73, 2.02, 11.14], [5.66, 5.01, 10.34], [12.72, 4.47, 5.6], [9.36, 4.32, 4.66], [11.33, 8.01, 3.74], [4.79, 11.0, 5.72], [8.71, 11.02, 3.2], [12.66, 11.28, 4.18], [1.11, 4.12, 11.09], [2.63, 7.44, 11.09], [12.65, 4.33, 1.99], [1.63, 10.33, 8.49], [9.94, 13.36, 5.87], [9.74, 3.18, 0.36], [12.46, 6.2, 12.51], [10.4, 8.88, 0.26], [1.75, 10.53, 3.39], [1.07, 1.28, 0.17]]}}, "density": {"method": "The volume that VASP's r²SCAN+rVV10 gave after the learned potential's quench.", "known_error": "It was about 4% under the measured density in 32 chalcogenide glasses and films.", "g_per_cm3": 4.24}, "thermal_conductivity": {"method": "Calculated by the harmonic theory of Allen and Feldman, in r²SCAN+rVV10 without spin, by our plane-wave PAW DFT code. That relaxed the cell's atoms again at its volume, to 0.003 eV/Å, and found its force constants by perturbation theory, at 300 eV and Γ. They were interpolated to 4×4×4 wavevectors, with the long-ranged forces of the Born charges. A mode's diffusivity sums its couplings to the others by the heat flux, and we gave that sum's delta function a Gaussian's standard deviation of 0.45 meV, which is four spacings of the lower half of the modes. The modes have Bose–Einstein statistics, and the structure is frozen at every temperature. Anharmonicity, the long free paths of sound waves, any electrons' heat and a film's interfaces are left out.", "known_error": "It usually reads low, and it failed its check on changes. For about 35 chalcogenide glasses and films at room temperature, it gave a median of about 0.75 of the measured value, and 0.6 to 1.15 for eight in ten. Most bulk selenides read about 0.7, as did Ge₂Sb₂Te₅, the best-measured film, while one laboratory's films and two Te-rich glasses mostly read high. It followed the changes among bulk Ge–Ga–Se glasses, but among like tellurides it did worse than assuming none. Other temperatures are unchecked, and many such glasses soften or crystallise below 600 K.", "at_300_k_w_per_m_k": 0.204, "along_x_y_and_z_at_300_k_w_per_m_k": [0.201, 0.192, 0.22], "by_temperature_w_per_m_k": {"100 K": 0.177, "150 K": 0.192, "200 K": 0.199, "250 K": 0.202, "300 K": 0.204, "400 K": 0.206, "500 K": 0.207, "600 K": 0.208}}, "dielectric_response": {"method": "Perturbation theory in r²SCAN+rVV10 by our DFT code, on one shifted k-point, with the ions' part from the harmonic modes at Γ. One soft mode can dominate that part in a cell.", "known_error": "These weren't checked against measurements, and defect levels in a quenched cell's gap can inflate them. In 99 chalcogenide cells the electronic constant was a median 6% above that of a method in VASP, and the static one 9%.", "electronic_dielectric_constant": 8.24, "static_dielectric_constant": 15.3, "mean_born_charges_e": {"Ge": 2.37, "S": -2.02, "Se": -1.69}}, "run_times": ["r²SCAN+rVV10 relaxation, perturbation theory with a field and Allen–Feldman sums in our DFT code (100 atoms): 768 s on 16 vCPUs (AMD EPYC)."]}